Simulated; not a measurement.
{"formula": "Ba4PdAg", "space_group": "C2/c", "property": "relaxed structure and formation energy", "method": {"name": "r²SCAN+rVV10", "program": "dft", "known_error": "On layered crystals in our tests, it missed measured formation enthalpies by 0.08 eV per atom and volumes by 1.9% on average. Its competing phases and elements may have used any of our builds. Put on one zero, their energies agreed within 0.13 meV per atom in nine of ten, but about one magnetic run in fifty ended in another state."}, "notes": ["A learned potential took the relaxation's first steps, and DFT finished it. No distortion of lower symmetry was looked for, except any that an order of spins or orbitals brings, so the crystal may be unstable against one.", "The hull is built from a list of measured and predicted phases of these elements, in the same method. Most of those were relaxed by a learned potential and then loosely by DFT, which in a few left the potential's cell as it was.", "In our tests the cohesive energies of 22 transition metals missed by 0.4 eV per atom on average, and a compound carries its elements' errors in proportion.", "The states at the Fermi level are averaged over about 0.1 eV.", "A label such as Ba1 counts that element's sites, in the structure's order.", "The formation energy is relative to bcc Ba, fcc Pd (ferromagnetic in r²SCAN+rVV10, unlike the real metal; the moments lower that metal by about 10 meV per Pd atom) and fcc Ag.", "Our list of phases has no other structure of this formula, so none was compared."], "caution": "Some of these results are doubtful; see the notes after them.", "values": {"formation_energy_eV_per_atom": -0.238, "energy_above_hull_meV_per_atom": 56, "cohesive_energy_eV_per_atom": 2.99, "band_gap_eV": 0.0, "states_at_fermi_level_per_eV_per_atom": 0.82, "unenhanced_sommerfeld_coefficient_mJ_per_K2_per_mol_of_atoms": 1.93, "density_g_per_cm3": 4.5, "volume_Å3_per_atom": 46.97, "magnetic_order": "ferromagnetic", "kind_of_order_is_decided_in_this_method": false, "net_moment_μB_per_formula_unit": 0.4, "dimensions_of_bonding": 2, "is_polar": false, "nearest_neighbours_Å": {"Ba–Pd": 3.11, "Ba–Ag": 3.26}, "neighbours": {"Ba1": "1 Pd at 3.11 Å and 1 Ag at 3.26 Å (Pd–Ba–Ag 96°)", "Ba2": "2 Pd at 3.17 and 3.23 Å and 2 Ag at 3.35 and 3.36 Å", "Pd": "6 Ba (2 at 3.11, 2 at 3.17 and 2 at 3.23 Å) [octahedron, angles 85 to 95°]", "Ag": "6 Ba (2 at 3.26, 2 at 3.35 and 2 at 3.36 Å) [octahedron, angles 84 to 100°]"}, "lowest_mixture_of_other_formulas": [{"formula": "Ba10Pd3", "space_group": "C2", "share_of_atoms": 0.542, "formation_energy_eV_per_atom": -0.3, "structure_is_from": "our own calculations"}, {"formula": "BaAg", "space_group": "Pnma", "share_of_atoms": 0.333, "formation_energy_eV_per_atom": -0.242, "structure_is_from": "the Materials Project"}, {"formula": "Ba2Pd", "space_group": "R3m", "share_of_atoms": 0.125, "formation_energy_eV_per_atom": -0.415, "structure_is_from": "OQMD"}], "energy_above_that_mixture_meV_per_atom": 56}, "structure": {"cell": {"a": 9.487, "b": 18.262, "c": 8.008, "beta": 125.66}, "sites": [["Ba", "8f", 0.2335, 0.1869, 0.2422], ["Ba", "8f", 0.2363, 0.0547, 0.7357], ["Pd", "4e", 0, 0.0692, 0.25], ["Ag", "4e", 0, 0.5715, 0.25]], "relaxed_in": "r²SCAN+rVV10", "before_relaxation": {"source": "a calculated one from the Alexandria database", "space_group": "C2/c", "cell": {"a": 9.645, "b": 18.401, "c": 8.135, "beta": 125.63}, "sites": [["Ba", "8f", 0.2322, 0.1879, 0.242], ["Ba", "8f", 0.2355, 0.0549, 0.7354], ["Pd", "4e", 0, 0.0696, 0.25], ["Ag", "4e", 0, 0.5726, 0.25]]}}, "notes_on_the_results": {"notes": ["The strongest bonds, judged by their lengths, form layers, and the shortest contact between those is Ba–Ba at 4.58 Å.", "The magnetic order is undecided, since no order with opposed spins was tried. DFT often gives a metal weak moments that the real one lacks, so this one's may not be real.", "The Ba–Ba contact of 4.58 Å isn't counted as a bond, but is at most 5% longer than the bonds in Ba metal, so the crystal's bonding may well be three-dimensional after all."]}, "run_times": {"relaxation_and_ground_state": ["The learned potential PET-MAD, first guess at the structure, which DFT may not use (12 atoms): 10 s on 4 vCPUs (Intel Xeon).", "r²SCAN+rVV10 single point (12 atoms, 16 k-points, spin-polarised): 38 s on 4 vCPUs (Intel Xeon).", "r²SCAN+rVV10 single point, 3 runs (12 atoms, 60 k-points, light settings): from 8 s to 69 s (spin-polarised) on 16 vCPUs, summing to 87 s.", "r²SCAN+rVV10 relaxation, 3 runs (12 atoms): from 20 s (162 k-points, 3 steps) to 74 s (75 k-points, spin-polarised, 6 steps) on 16 vCPUs (AMD EPYC), summing to 2.7 min.", "r²SCAN+rVV10 single point with band energies (12 atoms, 162 k-points, bands at 124 k-points, spin-polarised): 2.2 min on 16 vCPUs (AMD EPYC).", "Together these used 1.8 vCPU-hours."]}}